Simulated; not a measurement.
{"formula": "BaBiO(BO3)", "space_group": "C2/m", "property": "infrared spectrum", "method": {"name": "r²SCAN, from the harmonic vibrations at Γ and the Born charges", "program": "dft", "known_error": "In our tests of r²SCAN on 200 measured infrared and Raman lines of 41 crystals, half of the frequencies were within 1.6% and nine in ten within 7%, soft ones worst, but no intensity was compared with a measurement."}, "notes": ["By symmetry, the optical modes are 13Ag + 8Bg, seen in Raman spectra alone; and 7Au + 11Bu, seen in infrared spectra alone.", "Only a few kinds of bond are examined in naming a mode's motion, so it may also stretch others.", "The lines are at their harmonic, transverse frequencies. Stability away from Γ wasn't calculated. Intensities are areas, averaged over directions and for a mole of the formula as it's written. A relative one has the largest as 100, and is null where symmetry forbids the line. Brackets give the direction of the field that is absorbed. Only the main shares of the kinetic energy are given.", "The values leave out spin–orbit coupling.", "The remaining notes are on the crystal's structure and ground state.", "With spin–orbit coupling a gap in r²SCAN is usually too narrow, so it needn't be nearer the real one than the gap without."], "caution": "The crystal's structure or ground state is in some doubt; see the notes after the results.", "structure": {"cell": {"a": 13.175, "b": 5.163, "c": 6.571, "beta": 101.15}, "sites": [["Ba", "4i", 0.1755, 0, 0.2105], ["Bi", "4i", 0.4503, 0, 0.2396], ["B", "4i", 0.11, 0, 0.669], ["O", "4i", 0.0432, 0, 0.8062], ["O", "4i", 0.3431, 0, 0.9738], ["O", "8j", 0.1418, 0.2318, 0.5991]], "relaxed_in": "r²SCAN", "starting_structure": "a calculated one from the Open Quantum Materials Database"}, "values": {"infrared_active_lines": 18, "strongest_line_cm-1": 1283, "its_intensity_km_per_mol": 1626, "total_intensity_km_per_mol": 4829, "highest_polar_longitudinal_frequency_cm-1": 1355, "lines": [{"frequency_cm-1": 47, "symmetry": "Bg", "relative_intensity": null, "raman_active": true, "kinetic_energy": "Bi 90%"}, {"frequency_cm-1": 63, "symmetry": "Ag", "relative_intensity": null, "raman_active": true, "kinetic_energy": "Bi 72%"}, {"frequency_cm-1": 78, "symmetry": "Ag", "relative_intensity": null, "raman_active": true, "kinetic_energy": "Ba 58%, Bi 30%"}, {"frequency_cm-1": 80, "symmetry": "Au (∥ b)", "relative_intensity": 0, "raman_active": false, "kinetic_energy": "Ba 61%, Bi 38%"}, {"frequency_cm-1": 82, "symmetry": "Bg", "relative_intensity": null, "raman_active": true, "kinetic_energy": "Ba 98%"}, {"frequency_cm-1": 84, "symmetry": "Ag", "relative_intensity": null, "raman_active": true, "kinetic_energy": "Ba 34%, O 33%, Bi 32%"}, {"frequency_cm-1": 86, "symmetry": "Bu (⊥ b)", "relative_intensity": 0, "raman_active": false, "kinetic_energy": "Ba 55%, Bi 39%"}, {"frequency_cm-1": 119, "symmetry": "Ag", "relative_intensity": null, "raman_active": true, "kinetic_energy": "Ba 64%, Bi 29%"}, {"frequency_cm-1": 121, "symmetry": "Bu (⊥ b)", "relative_intensity": 11, "raman_active": false, "kinetic_energy": "Ba 43%, O 40%, Bi 16%"}, {"frequency_cm-1": 129, "symmetry": "Au (∥ b)", "relative_intensity": 50, "raman_active": false, "kinetic_energy": "O 80%", "motion": "shifts BO₃ groups"}, {"frequency_cm-1": 132, "symmetry": "Bg", "relative_intensity": null, "raman_active": true, "kinetic_energy": "O 85%", "motion": "shifts BO₃ groups"}, {"frequency_cm-1": 135, "symmetry": "Bu (⊥ b)", "relative_intensity": 8, "raman_active": false, "kinetic_energy": "O 51%, Ba 35%"}, {"frequency_cm-1": 142, "symmetry": "Ag", "relative_intensity": null, "raman_active": true, "kinetic_energy": "O 60%, Ba 28%"}, {"frequency_cm-1": 187, "symmetry": "Au (∥ b)", "relative_intensity": 5, "raman_active": false, "kinetic_energy": "O 98%", "motion": "turns BO₃ groups"}, {"frequency_cm-1": 192, "symmetry": "Bg", "relative_intensity": null, "raman_active": true, "kinetic_energy": "O 100%", "motion": "turns BO₃ groups"}, {"frequency_cm-1": 193, "symmetry": "Ag", "relative_intensity": null, "raman_active": true, "kinetic_energy": "O 87%", "motion": "turns BO₃ groups"}, {"frequency_cm-1": 202, "symmetry": "Bu (⊥ b)", "relative_intensity": 7, "raman_active": false, "kinetic_energy": "O 77%"}, {"frequency_cm-1": 235, "symmetry": "Bu (⊥ b)", "relative_intensity": 16, "raman_active": false, "kinetic_energy": "O 63%, B 18%, Bi 18%", "motion": "shifts BO₃ groups"}, {"frequency_cm-1": 235, "symmetry": "Ag", "relative_intensity": null, "raman_active": true, "kinetic_energy": "O 84%"}, {"frequency_cm-1": 265, "symmetry": "Bu (⊥ b)", "relative_intensity": 3, "raman_active": false, "kinetic_energy": "O 97%", "motion": "turns BO₃ groups"}, {"frequency_cm-1": 266, "symmetry": "Au (∥ b)", "relative_intensity": 1, "raman_active": false, "kinetic_energy": "O 98%"}, {"frequency_cm-1": 274, "symmetry": "Bg", "relative_intensity": null, "raman_active": true, "kinetic_energy": "O 99%"}, {"frequency_cm-1": 277, "symmetry": "Ag", "relative_intensity": null, "raman_active": true, "kinetic_energy": "O 69%, B 17%", "motion": "shifts BO₃ groups"}, {"frequency_cm-1": 343, "symmetry": "Au (∥ b)", "relative_intensity": 11, "raman_active": false, "kinetic_energy": "O 94%", "motion": "turns BO₃ groups"}, {"frequency_cm-1": 348, "symmetry": "Bg", "relative_intensity": null, "raman_active": true, "kinetic_energy": "O 94%", "motion": "turns BO₃ groups"}, {"frequency_cm-1": 584, "symmetry": "Ag", "relative_intensity": null, "raman_active": true, "kinetic_energy": "O 92%", "motion": "stretches Bi–O"}, {"frequency_cm-1": 584, "symmetry": "Bg", "relative_intensity": null, "raman_active": true, "kinetic_energy": "O 90%", "motion": "bends BO₃ groups"}, {"frequency_cm-1": 585, "symmetry": "Au (∥ b)", "relative_intensity": 11, "raman_active": false, "kinetic_energy": "O 90%", "motion": "bends BO₃ groups"}, {"frequency_cm-1": 586, "symmetry": "Bu (⊥ b)", "relative_intensity": 29, "raman_active": false, "kinetic_energy": "O 93%", "motion": "stretches Bi–O"}, {"frequency_cm-1": 629, "symmetry": "Bu (⊥ b)", "relative_intensity": 6, "raman_active": false, "kinetic_energy": "O 95%", "motion": "bends BO₃ groups"}, {"frequency_cm-1": 637, "symmetry": "Ag", "relative_intensity": null, "raman_active": true, "kinetic_energy": "O 95%", "motion": "bends BO₃ groups"}, {"frequency_cm-1": 710, "symmetry": "Bu (⊥ b)", "relative_intensity": 7, "raman_active": false, "kinetic_energy": "B 78%, O 22%", "motion": "bends BO₃ groups"}, {"frequency_cm-1": 734, "symmetry": "Ag", "relative_intensity": null, "raman_active": true, "kinetic_energy": "B 77%, O 23%", "motion": "bends BO₃ groups"}, {"frequency_cm-1": 920, "symmetry": "Bu (⊥ b)", "relative_intensity": 0, "raman_active": false, "kinetic_energy": "O 100%", "motion": "stretches B–O symmetrically"}, {"frequency_cm-1": 924, "symmetry": "Ag", "relative_intensity": null, "raman_active": true, "kinetic_energy": "O 100%", "motion": "stretches B–O symmetrically"}, {"frequency_cm-1": 1269, "symmetry": "Bu (⊥ b)", "relative_intensity": 32, "raman_active": false, "kinetic_energy": "B 74%, O 26%", "motion": "stretches B–O antisymmetrically"}, {"frequency_cm-1": 1273, "symmetry": "Ag", "relative_intensity": null, "raman_active": true, "kinetic_energy": "B 72%, O 28%", "motion": "stretches B–O antisymmetrically"}, {"frequency_cm-1": 1283, "symmetry": "Au (∥ b)", "relative_intensity": 100, "raman_active": false, "kinetic_energy": "B 78%, O 22%", "motion": "stretches B–O antisymmetrically"}, {"frequency_cm-1": 1285, "symmetry": "Bg", "relative_intensity": null, "raman_active": true, "kinetic_energy": "B 77%, O 23%", "motion": "stretches B–O antisymmetrically"}]}, "ground_state": {"method": "r²SCAN", "program": "dft", "energy_above_hull_meV_per_atom": 16, "magnetic_order": "none"}, "notes_on_the_results": {"notes": ["The Born charges, as means over directions and each element's atoms, are 2.78 for Ba, 3.43 for Bi, 1.80 for B and −2.00 for O. A line's dipole needn't follow from the mean Born charges, since their principal values run from 2.39 to 4.75 for Bi, from 0.56 to 3.27 for B and from −3.18 to −1.15 for O.", "The remaining notes are on the crystal's structure and ground state.", "The crystal lies 16 meV per atom above another structure of this formula, one from the Materials Project in space group Pnma.", "Without spin–orbit coupling, a wide gap in r²SCAN of an oxide of Bi is typically within about 10% of the measured edge of absorption."]}, "run_times": {"this_property": ["r²SCAN DFPT Γ-point phonons, permittivity and Born charges with their ground state (14 atoms, 48 k-points, further k-points of its own for the field's response): 38 s on 16 vCPUs (Intel Xeon)."]}}